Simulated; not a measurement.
{"formula": "Zr4InC2Se", "space_group": "P-6m2", "property": "electric field gradients and quadrupole couplings", "method": {"name": "r²SCAN", "program": "dft", "known_error": "In our tests on 74 crystals, 83 quadrupole couplings of various elements lay typically 10% from the measured ones, and within 25% four times in five, though small ones can be far off."}, "notes": ["The gradients are for atoms at rest. Vzz is the tensor's principal value of largest size. A coupling is the size of eQVzz/h, for the isotope's tabulated quadrupole moment Q (Stone, IAEA, INDC(NDS)-0833, 2021). A site's number counts its element's sites in the structure's order.", "Spin–orbit coupling is left out, which can move the gradients at and beside In. In our tests it moved some heavy elements' by next to nothing, and Bi's in Bi₂Se₃ by over half.", "At Zr1, Zr2, C and Se, a coarser mesh of k-points may change the gradient by up to a quarter, or by 0.04 × 10²¹ V/m² where it is small."], "values": {"sites": {"Zr1": {"Vzz_1e21_V_per_m2": 1.39, "asymmetry": 0.0, "isotope": "91Zr", "quadrupole_coupling_size_MHz": 5.93, "highest_NQR_line_MHz": 1.78}, "Zr2": {"Vzz_1e21_V_per_m2": 4.44, "asymmetry": 0.0, "isotope": "91Zr", "quadrupole_coupling_size_MHz": 18.9, "highest_NQR_line_MHz": 5.67}, "In": {"Vzz_1e21_V_per_m2": -27.3, "asymmetry": 0.0, "Vzz_axis": "along c", "isotope": "115In", "quadrupole_coupling_size_MHz": 509, "highest_NQR_line_MHz": 84.9}, "C": {"Vzz_1e21_V_per_m2": 0.23, "asymmetry": 0.0}, "Se": {"Vzz_1e21_V_per_m2": 8.27, "asymmetry": 0.0}}}, "structure": {"cell": {"a": 3.421, "c": 13.788}, "sites": [["Zr", "2g", 0, 0, 0.358], ["Zr", "2h", "1/3", "2/3", 0.1807], ["In", "1a", 0, 0, 0], ["C", "2i", "2/3", "1/3", 0.2688], ["Se", "1d", "1/3", "2/3", 0.5]], "relaxed_in": "r²SCAN", "starting_structure": "a calculated one from the Open Quantum Materials Database"}, "ground_state": {"method": "r²SCAN", "program": "dft", "energy_above_hull_meV_per_atom": 3, "magnetic_order": "none"}, "notes_on_the_results": {"notes": ["By Löwdin's projections, In's p orbital along the axis of Vzz holds 1.07 electrons, and the two across it 0.62 each on average. These counts move charge from anions to cations, so they compare only between sites with like neighbours, and to about 0.03 electron. In our tests such counts followed large changes of a gradient, but not always those of about 10%."]}, "run_times": {"this_property": ["r²SCAN single point with electric field gradients (8 atoms, 3,456 k-points): 15 s on 16 vCPUs (AMD EPYC).", "r²SCAN single point with electric field gradients (8 atoms, 1,805 k-points): 25 s on 4 vCPUs (AMD EPYC).", "r²SCAN single point (8 atoms, 900 k-points): 27 s on 4 vCPUs (AMD EPYC).", "Together these used 7.5 vCPU-minutes."]}}